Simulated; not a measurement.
{"series": "Core levels after adsorption of CFx on bare NiSi(010), in the setting Pnma, whose b is the shortest axis", "what_changes": "the number of F", "about": "These values are gathered from the members' own records, and the series may have further members that aren't given here. A pair of members is compared in the methods that have both. The methods disagree on it if two put it in opposite orders, each by more than any stated margin, and it's otherwise too close to tell if one is within that margin. Signs are counted likewise. A percentage is null where the mean size is within the margin. Agreement between methods doesn't show that they're right.", "quantities": [{"quantity": "C 1s binding energy from the Fermi level, in eV", "methods_and_checks": ["Plane-wave PAW DFT in VASP 6.6.1, as the difference of total energies with and without a core hole, corrected on a surface for the hole's periodic images. Each functional takes the same structure, which r²SCAN+rVV10 in our DFT code relaxed, mostly from a learned potential's proposal. Each element's binding energies are tied to one measured line, so the functionals' agreement on their size shows little, and it's their changes between members that test them. The runs have a frozen core, and on our test molecules r²SCAN's 2p shifts of Al, Si, P and S were on average 6 to 7% larger than all-electron PySCF's, by up to 0.6 eV, and some metals' were off by as large a share or more. A small shift whose initial- and final-state parts nearly cancel can be off by a larger one. A member with unlike atoms of an element gives the sort that its note names. Unless the quantity names an element, that atom can be of another element from one member to the next, as the one that binds comes first. Outside metals each face has its own zero, its vacuum level, so a change of binding energy between faces includes that of their potentials, and spectra wouldn't show it as it stands. Members can differ in their site and coverage, and their own records have the known errors."], "members": [{"member": "CF", "note": "1s of C in CF, bonded to F, and to 2 Si and Ni of the surface; its sort is unchecked against measurements", "r²SCAN": 284.23, "RPBE": 284.3, "PBEsol": 284.52}, {"member": "CF2", "note": "1s of C in CF2, bonded to 2 F, and to 2 Si of the surface; its sort is unchecked against measurements", "r²SCAN": 286.94, "RPBE": 286.88, "PBEsol": 287.05}, {"member": "CF3", "note": "1s of C in CF3, bonded to 3 F, and to Si of the surface; its sort is unchecked against measurements", "r²SCAN": 290.22, "RPBE": 290.0, "PBEsol": 290.1}], "agreement": {"margin": 0.1, "all methods": {"on_each_member's_sign": {"agree": 3, "disagree": 0}, "on_each_pair's_order": {"agree": 3, "disagree": 0}}, "RPBE against r²SCAN": {"on_each_member's_sign": {"agree": 3, "disagree": 0}, "on_each_pair's_order": {"agree": 3, "disagree": 0}, "mean_difference": -0.07, "mean_absolute_difference_as_percent_of_the_mean_size": 0.0, "mean_absolute_difference_in_changes_between_members_as_percent_of_their_mean_size": 4.8}, "PBEsol against r²SCAN": {"on_each_member's_sign": {"agree": 3, "disagree": 0}, "on_each_pair's_order": {"agree": 3, "disagree": 0}, "mean_difference": 0.0933, "mean_absolute_difference_as_percent_of_the_mean_size": 0.1, "mean_absolute_difference_in_changes_between_members_as_percent_of_their_mean_size": 6.8}}}, {"quantity": "F 1s binding energy from the Fermi level, in eV", "methods_and_checks": ["Plane-wave PAW DFT in VASP 6.6.1, as the difference of total energies with and without a core hole, corrected on a surface for the hole's periodic images. Each functional takes the same structure, which r²SCAN+rVV10 in our DFT code relaxed, mostly from a learned potential's proposal. Each element's binding energies are tied to one measured line, so the functionals' agreement on their size shows little, and it's their changes between members that test them. The runs have a frozen core, and on our test molecules r²SCAN's 2p shifts of Al, Si, P and S were on average 6 to 7% larger than all-electron PySCF's, by up to 0.6 eV, and some metals' were off by as large a share or more. A small shift whose initial- and final-state parts nearly cancel can be off by a larger one. A member with unlike atoms of an element gives the sort that its note names. Unless the quantity names an element, that atom can be of another element from one member to the next, as the one that binds comes first. Outside metals each face has its own zero, its vacuum level, so a change of binding energy between faces includes that of their potentials, and spectra wouldn't show it as it stands. Members can differ in their site and coverage, and their own records have the known errors."], "members": [{"member": "CF", "note": "1s of F in CF, bonded to C; its sort is unchecked against measurements", "r²SCAN": 684.98, "RPBE": 685.05, "PBEsol": 685.12}, {"member": "CF2", "note": "1s of F in CF2, bonded to C; its sort is unchecked against measurements", "r²SCAN": 685.95, "RPBE": 685.97, "PBEsol": 686.03}, {"member": "CF3", "note": "1s of F in CF3, bonded to C; its sort is unchecked against measurements", "r²SCAN": 686.68, "RPBE": 686.61, "PBEsol": 686.66}], "agreement": {"margin": 0.1, "all methods": {"on_each_member's_sign": {"agree": 3, "disagree": 0}, "on_each_pair's_order": {"agree": 3, "disagree": 0}}, "RPBE against r²SCAN": {"on_each_member's_sign": {"agree": 3, "disagree": 0}, "on_each_pair's_order": {"agree": 3, "disagree": 0}, "mean_difference": 0.00667, "mean_absolute_difference_as_percent_of_the_mean_size": 0.0, "mean_absolute_difference_in_changes_between_members_as_percent_of_their_mean_size": 8.2}, "PBEsol against r²SCAN": {"on_each_member's_sign": {"agree": 3, "disagree": 0}, "on_each_pair's_order": {"agree": 3, "disagree": 0}, "mean_difference": 0.0667, "mean_absolute_difference_as_percent_of_the_mean_size": 0.0, "mean_absolute_difference_in_changes_between_members_as_percent_of_their_mean_size": 9.4}}}, {"quantity": "shift from the substrate's own line, of a surface atom that the species has changed, in eV", "methods_and_checks": ["Plane-wave PAW DFT in VASP 6.6.1, as the difference of total energies with and without a core hole, corrected on a surface for the hole's periodic images. Each functional takes the same structure, which r²SCAN+rVV10 in our DFT code relaxed, mostly from a learned potential's proposal. Each element's binding energies are tied to one measured line, so the functionals' agreement on their size shows little, and it's their changes between members that test them. The runs have a frozen core, and on our test molecules r²SCAN's 2p shifts of Al, Si, P and S were on average 6 to 7% larger than all-electron PySCF's, by up to 0.6 eV, and some metals' were off by as large a share or more. A small shift whose initial- and final-state parts nearly cancel can be off by a larger one. A member with unlike atoms of an element gives the sort that its note names. Unless the quantity names an element, that atom can be of another element from one member to the next, as the one that binds comes first. Outside metals each face has its own zero, its vacuum level, so a change of binding energy between faces includes that of their potentials, and spectra wouldn't show it as it stands. Members can differ in their site and coverage, and their own records have the known errors."], "members": [{"member": "CF", "note": "2p3/2 of surface Ni bonded to 4 Si, and to C of the species; its sort is unchecked against measurements", "r²SCAN": -0.68, "RPBE": -0.66, "PBEsol": -0.65}, {"member": "CF2", "note": "2p3/2 of surface Si bonded to 4 Ni, and to C of the species; its sort is unchecked against measurements", "r²SCAN": -0.46, "RPBE": -0.46, "PBEsol": -0.43}, {"member": "CF3", "note": "2p3/2 of surface Si bonded to 4 Ni and Si, and to C of the species; its sort is unchecked against measurements", "r²SCAN": -0.22, "RPBE": -0.25, "PBEsol": -0.24}], "agreement": {"margin": 0.1, "all methods": {"on_each_member's_sign": {"agree": 3, "disagree": 0}, "on_each_pair's_order": {"agree": 3, "disagree": 0}}, "RPBE against r²SCAN": {"on_each_member's_sign": {"agree": 3, "disagree": 0}, "on_each_pair's_order": {"agree": 3, "disagree": 0}, "mean_difference": -0.00333, "mean_absolute_difference_as_percent_of_the_mean_size": 3.7, "mean_absolute_difference_in_changes_between_members_as_percent_of_their_mean_size": 10.9}, "PBEsol against r²SCAN": {"on_each_member's_sign": {"agree": 3, "disagree": 0}, "on_each_pair's_order": {"agree": 3, "disagree": 0}, "mean_difference": 0.0133, "mean_absolute_difference_as_percent_of_the_mean_size": 5.9, "mean_absolute_difference_in_changes_between_members_as_percent_of_their_mean_size": 10.9}}}]}